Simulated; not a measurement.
{"formula": "NiCr2O6", "space_group": "P-1", "property": "refractive index and optical absorption", "method": {"name": "r²SCAN+U by independent particles, moved to HSE06's gap, without excitons, local fields, phonons or spin–orbit coupling", "program": "dft", "known_error": "We have no test on magnets, and in our tests on 54 other crystals with direct gaps over 1.2 eV, it missed the refractive index measured below the gap by 3% on average."}, "notes": ["In a magnet one shift for all transitions is crude, and those within an ion's own shell, which colour many such crystals, are missing.", "The onsets share the error of HSE06's gap. In our tests on 44 magnetic insulators of 3d metals, HSE06 missed the measured gap, mostly an edge of absorption, by 0.7 eV on average, and was usually too wide.", "The remaining notes are on the crystal's structure and ground state.", "In our tests on oxides, the gap in r²SCAN with a U missed measured ones by 0.5 eV on average, and was about as often too wide as too narrow.", "r²SCAN+U can choose the wrong magnetic order, or give one to a crystal that really has none."], "values": {"refractive_index_at_long_wavelengths": 2.38, "electronic_permittivity": 5.65, "refractive_index_at_589_nm": 2.56, "refractive_index_at_589_nm_by_polarisation": {"along c": 2.51, "at 12° from b": 2.56, "nearly perpendicular to the bc plane": 2.6}, "birefringence_at_long_wavelengths": 0.113, "birefringence_at_589_nm": 0.09, "abbe_number": null, "onset_of_direct_absorption_at_1_per_μm_eV": 2.61, "onset_above_band_gap_eV": 0.09, "onset_of_direct_absorption_at_10_per_μm_eV": 3.28, "direct_absorption_at_589_nm_per_μm": 0, "efficiency_of_an_ideal_solar_cell_0.5_μm_thick_by_direct_absorption_percent": 9.9}, "structure": {"cell": {"a": 5.022, "b": 7.146, "c": 9.088, "alpha": 102.76, "beta": 90.58, "gamma": 98.18}, "sites": [["Ni", "1a", 0, 0, 0], ["Ni", "2i", 0.0502, 0.9748, 0.6603], ["Cr", "2i", 0.153, 0.432, 0.2378], ["Cr", "2i", 0.4791, 0.294, 0.5215], ["Cr", "2i", 0.5015, 0.2907, 0.9088], ["O", "2i", 0.1215, 0.1799, 0.1997], ["O", "2i", 0.172, 0.1529, 0.5297], ["O", "2i", 0.1383, 0.5137, 0.7582], ["O", "2i", 0.204, 0.1367, 0.8534], ["O", "2i", 0.3054, 0.4533, 0.4256], ["O", "2i", 0.3205, 0.4438, 0.0623], ["O", "2i", 0.3039, 0.8281, 0.0238], ["O", "2i", 0.3551, 0.8311, 0.6002], ["O", "2i", 0.3872, 0.7015, 0.2857]], "relaxed_in": "r²SCAN+U (U = 2.4 eV on Ni and 1 eV on Cr)", "starting_structure": "a guess, made by putting other elements into another crystal's structure, and relaxing or resizing it with learned potentials"}, "ground_state": {"method": "r²SCAN+U", "program": "dft", "energy_above_hull_meV_per_atom": 108, "magnetic_order": "antiferromagnetic"}, "notes_on_the_results": {"notes": ["Every transition is moved up by 1.17 eV, which makes the least direct gap 2.61 eV, as in HSE06. The band gap in HSE06 is 2.52 eV, and without phonons nothing is absorbed between the two.", "The transition across r²SCAN+U's least direct gap is weak: its Kane energy 2|p|²/m is 0.04 eV, as a mean over polarisations. The first transition at that point whose mean Kane energy is 1 eV or more lies 2.56 eV higher.", "Some polarisation reaches 1 per μm at 2.61 eV, and at 2.75 eV all of them do, a spread of 0.14 eV. The first polarisation lies at 35° from b and the last at 23° from a, 70° apart.", "Up to 10 eV, the mean ε₂, smoothed by 0.1 eV, has peaks of 6.2 at 4.4 eV and 7.2 at 5.5 eV.", "The mean index rises by 0.2389 from 656 to 486 nm, for an Abbe number of 6.5, which doesn't count, since the crystal absorbs at or near those wavelengths.", "Sunlight (AM1.5G) offers 5.9 mA/cm² above the band gap of 2.52 eV, of which a film 500 nm thick on a mirror, with no reflection at its front, absorbs 4.9 by direct transitions. With only the radiative loss of a perfect absorber with that gap, a film's efficiency would be 9.9%."]}, "run_times": {"this_property": ["HSE06 single point with band energies (54 atoms, 12 k-points, bands at 8 k-points, spin-polarised): 2.3 min on 32 vCPUs (AMD EPYC).", "r²SCAN+U single point with independent-particle optics (54 atoms, 80 k-points, 479 bands, k·p interpolation between the k-points, spin-polarised): 7.8 min on 16 vCPUs (AMD EPYC).", "r²SCAN+U single point with independent-particle optics (54 atoms, 80 k-points, 1 k-point for the optics, 157 empty bands, spin-polarised): 16 min on 16 vCPUs (AMD EPYC).", "Together these used 7.5 vCPU-hours."]}}